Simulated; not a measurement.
{"formula": "LaPd2Sb", "space_group": "R-3m", "property": "electric field gradients and quadrupole couplings", "method": {"name": "r²SCAN", "program": "our DFT code", "known_error": "In our tests on 74 crystals, 83 quadrupole couplings of various elements lay typically 10% from the measured ones, and within 25% four times in five, though small ones can be far off."}, "notes": ["The gradients are for atoms at rest. Vzz is the tensor's principal value of largest size. A coupling is the size of eQVzz/h, for the isotope's tabulated quadrupole moment Q (Stone, IAEA, INDC(NDS)-0833, 2021).", "Spin–orbit coupling is left out, which can move the gradients at and beside Sb. In our tests it moved some heavy elements' by next to nothing, and Bi's in Bi₂Se₃ by over half.", "The gradient at Pd is what is left of large parts that cancel. In our repeats of gradients over 0.3 × 10²¹ V/m² that passed our other checks, our DFT code's and VASP's sizes differed by over a quarter at 3 of 36 sites of Pd and 12 of 55 of Pt."], "caution": "Some of these results are doubtful; see the notes after them.", "values": {"sites": {"La": {"Vzz_1e21_V_per_m2": -8.3, "asymmetry": 0.0, "isotope": "139La", "quadrupole_coupling_size_MHz": 41.3, "highest_NQR_line_MHz": 8.86}, "Pd": {"Vzz_1e21_V_per_m2": 12.3, "asymmetry": 0.0, "isotope": "105Pd", "quadrupole_coupling_size_MHz": 196, "highest_NQR_line_MHz": 58.9}, "Sb": {"Vzz_1e21_V_per_m2": -10.4, "asymmetry": 0.0, "Vzz_axis": "along c", "isotope": "121Sb", "quadrupole_coupling_size_MHz": 137, "highest_NQR_line_MHz": 41.1}}}, "structure": {"cell": {"a": 4.649, "c": 14.368}, "sites": [["La", "3a", 0, 0, 0], ["Pd", "6c", 0, 0, 0.2096], ["Sb", "3b", 0, 0, 0.5]], "relaxed_in": "r²SCAN", "starting_structure": "a calculated one from the Alexandria database"}, "ground_state": {"method": "r²SCAN", "program": "our DFT code", "energy_above_hull_meV_per_atom": 106, "magnetic_order": "none"}, "notes_on_the_results": {"notes": ["By Löwdin's projections, Sb's p orbital along the axis of Vzz holds 1.33 electrons, and the two across it 1.18 each on average. These counts move charge from anions to cations, so they compare only between sites with like neighbours, and to about 0.03 electron. In our tests an imbalance of under 0.2 electron followed the gradient poorly.", "At La and Pd, a coarser mesh of k-points may change the gradient by up to a quarter, or by 0.04 × 10²¹ V/m² where it is small."]}, "run_times": {"this_property": ["Our DFT code, r²SCAN single point with electric field gradients, 2 runs (4 atoms): 12 s (5,488 k-points) and 20 s (12,096 k-points) on 16 vCPUs (AMD EPYC).", "Our DFT code, r²SCAN single point (4 atoms, 14×14×14 k-mesh): 31 s on 4 vCPUs (AMD EPYC).", "Together these used 11 vCPU-minutes."]}}